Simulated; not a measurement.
{"material": "monolayer GeS on TiS₂", "family": "contacts to monolayer semiconductors", "design": {"channel": "GeS", "contact": "TiS2", "face": null}, "system": "monolayer GeS on TiS₂", "channel": "GeS", "contact": "TiS₂", "contact_structure": "1T", "contact_face": "(0001)", "method": "One unstrained sheet on a slab of the contact, relaxed in r²SCAN+rVV10 by our DFT code, with 0.1 eV of Gaussian smearing, from a structure that the learned potential PET-MAD had chosen and relaxed. The free sheet's HSE06 band edges, with spin–orbit shifts from r²SCAN in VASP, are placed by the electrostatic potential at the sheet's innermost atoms. The values are the cells' weighted mean.", "check_against_measurements": {"summary": "Against published spectra of 18 monolayers on clean conductors (such as those of Bruix et al.), hole barriers were 0.20 eV off (root mean square, and 0.64 at worst), and the change from one channel to another 0.13 eV off, while three monolayer transistors' electron barriers (Xing et al. and Liu et al.) were 0.16 to 0.63 eV under the calculated ones. The change from one contact to another is much less sure: in those spectra it was 0.23 eV off, no better than predicting no change (0.20), and in devices, mostly of thicker flakes that were calculated as one sheet, it was 0.34 eV off against 0.42, a gain that rests on one laboratory's series, with only 5 of 14 large calculated changes measured at half their size or more. One more measured contact gave no result, as its relaxation didn't settle. A later comparison, with one spectrum each of MoSSe, WSSe, PtTe₂, phosphorene, arsenene and PbI₂ (such as that of Sakano et al.), was worse: their hole barriers were 0.38 eV off (0.73 for phosphorene), and a change of channel 0.41 eV, against 0.73 for predicting none. Beyond those, only the dichalcogenides of Mo and W, PtSe₂, InSe and GaSe were compared. The other properties, the metallic compounds and most of the other contacts weren't.", "properties": {"electron barrier": {"bar": "missed, with an error of 0.23 eV in a change of contact in spectra, against 0.20 for predicting no change, though it met the bar in devices and, over all the spectra, for a change of channel", "least_change_taken_as_resolved": "0.45 eV"}, "hole barrier": {"bar": "missed, with an error of 0.23 eV in a change of contact in spectra, against 0.20 for predicting no change, though it met the bar in devices and, over all the spectra, for a change of channel", "least_change_taken_as_resolved": "0.45 eV"}}, "failed": {"a barrier's change between two contacts, against spectra": "an error in a change of 0.23 eV, against a bar of 0.40 and 0.20 for predicting no change, though it beat that against devices"}}, "limits": "This is an ideal, clean and static contact to an undoped sheet, unlike a metal that is evaporated straight onto one. The free sheet's edges are moved rigidly, which leaves out the contact's screening of the gap and the mixing of their states. Barriers read from transistors can be far lower. Only pure Fe, Co and Ni have spin, and no charge density wave is looked for, though a contact's free top layer can relax into one. The sheet can shift one thin slab's work function by up to about 0.3 eV.", "definitions": "The electron barrier is the sheet's conduction edge less the Fermi level, and the hole barrier the Fermi level less its valence edge. The spacing is between the two facing planes of atoms. The work of separation parts the two without letting either relax.", "free_sheet": {"structure": "puckered", "lattice_A": [3.532, 4.607], "ionisation_energy_eV": 5.555, "electron_affinity_eV": 3.155}, "values": {"electron_barrier_eV": 2.151, "hole_barrier_eV": 0.249, "work_function_of_slab_underside_eV": 5.914, "vacuum_level_change_on_adding_sheet_eV": -0.567, "rigid_work_of_separation_J_per_m2": 0.323, "spacing_between_outer_planes_A": 3.069}, "cells": [{"contact_thickness": "2 layers", "contact_strains": [0.0443, -0.0331], "area_A2": 81.37, "weight": 0.731, "values": {"electron_barrier_eV": 2.149, "hole_barrier_eV": 0.25, "work_function_of_slab_underside_eV": 5.914, "vacuum_level_change_on_adding_sheet_eV": -0.569, "rigid_work_of_separation_J_per_m2": 0.321, "spacing_between_outer_planes_A": 3.069}, "largest_force_eV_per_A": 0.006, "structure_from_learned_potential": {"cell_A": [[3.532, 4.607, 0.0], [-10.597, 9.213, 0.0], [0.0, 0.0, 28.475]], "symbols": ["Ge", "Ge", "S", "S", "Ge", "Ge", "S", "S", "Ge", "Ge", "S", "S", "Ge", "Ge", "S", "S", "Ge", "Ge", "S", "S", "S", "S", "S", "S", "S", "S", "S", "S", "Ti", "Ti", "Ti", "Ti", "Ti", "Ti", "Ti", "Ti", "S", "S", "S", "S", "S", "S", "S", "S", "S", "S", "S", "S", "S", "S", "S", "S", "Ti", "Ti", "Ti", "Ti", "Ti", "Ti", "Ti", "Ti", "S", "S", "S", "S", "S", "S", "S", "S"], "positions_A": [[-7.628, 14.629, 18.786], [-5.894, 16.985, 21.456], [-7.646, 15.366, 21.111], [-5.852, 17.616, 19.136], [-4.115, 10.003, 18.823], [-2.342, 12.32, 21.452], [-4.115, 10.724, 21.139], [-2.373, 13.03, 19.154], [-4.116, 14.675, 18.905], [-2.328, 16.966, 21.475], [-4.113, 15.368, 21.226], [-2.335, 17.636, 19.159], [-0.563, 5.4, 18.75], [1.172, 7.749, 21.378], [-0.577, 6.119, 21.07], [1.18, 8.415, 19.065], [-0.612, 10.01, 18.765], [1.177, 12.31, 21.424], [-0.591, 10.706, 21.099], [1.168, 12.978, 19.126], [0.465, 3.303, 15.697], [0.024, -0.164, 15.683], [-2.189, 5.616, 15.701], [-2.618, 2.145, 15.702], [-4.827, 7.927, 15.672], [-5.274, 4.477, 15.682], [-7.468, 10.203, 15.658], [-7.918, 6.769, 15.651], [-1.44, 3.7, 14.286], [1.646, 4.85, 14.266], [-4.083, 6.019, 14.254], [-0.987, 7.155, 14.298], [-6.732, 8.302, 14.242], [-3.646, 9.464, 14.249], [1.202, 1.403, 14.285], [-6.288, 11.76, 14.24], [-0.724, 1.817, 12.88], [2.36, 2.967, 12.871], [-3.362, 4.115, 12.884], [-0.284, 5.273, 12.883], [-6.005, 6.425, 12.849], [-2.907, 7.575, 12.869], [-8.673, 8.737, 12.86], [-5.571, 9.882, 12.845], [0.442, 3.455, 9.812], [0.0, 0.0, 9.812], [-2.208, 5.758, 9.812], [-2.649, 2.303, 9.812], [-4.857, 8.062, 9.812], [-5.299, 4.607, 9.812], [-7.506, 10.365, 9.812], [-7.948, 6.91, 9.812], [-1.472, 3.839, 8.407], [1.619, 4.991, 8.407], [-4.121, 6.142, 8.407], [-1.03, 7.294, 8.407], [-6.771, 8.446, 8.407], [-3.68, 9.597, 8.407], [1.178, 1.536, 8.407], [-6.329, 11.901, 8.407], [-0.736, 1.92, 7.0], [2.355, 3.071, 7.0], [-3.385, 4.223, 7.0], [-0.294, 5.374, 7.0], [-6.035, 6.526, 7.0], [-2.944, 7.678, 7.0], [-8.684, 8.83, 7.0], [-5.593, 9.981, 7.0]]}, "structure_after_dft": {"cell_A": [[3.532, 4.607, 0.0], [-10.597, 9.213, 0.0], [0.0, 0.0, 28.475]], "symbols": ["Ge", "Ge", "S", "S", "Ge", "Ge", "S", "S", "Ge", "Ge", "S", "S", "Ge", "Ge", "S", "S", "Ge", "Ge", "S", "S", "S", "S", "S", "S", "S", "S", "S", "S", "Ti", "Ti", "Ti", "Ti", "Ti", "Ti", "Ti", "Ti", "S", "S", "S", "S", "S", "S", "S", "S", "S", "S", "S", "S", "S", "S", "S", "S", "Ti", "Ti", "Ti", "Ti", "Ti", "Ti", "Ti", "Ti", "S", "S", "S", "S", "S", "S", "S", "S"], "positions_A": [[-7.625, 14.654, 18.701], [-5.877, 16.984, 21.347], [-7.631, 15.371, 21.025], [-5.842, 17.637, 19.025], [-4.115, 9.995, 18.733], [-2.345, 12.31, 21.347], [-4.117, 10.717, 21.044], [-2.37, 13.022, 19.039], [-4.11, 14.661, 18.801], [-2.325, 16.96, 21.336], [-4.108, 15.365, 21.118], [-2.333, 17.634, 19.014], [-0.561, 5.407, 18.675], [1.181, 7.747, 21.284], [-0.571, 6.118, 20.991], [1.185, 8.417, 18.968], [-0.606, 10.018, 18.696], [1.18, 12.304, 21.315], [-0.592, 10.7, 21.027], [1.173, 12.976, 19.011], [0.455, 3.324, 15.661], [0.01, -0.125, 15.653], [-2.195, 5.642, 15.66], [-2.635, 2.172, 15.668], [-4.826, 7.94, 15.647], [-5.281, 4.496, 15.641], [-7.489, 10.234, 15.643], [-7.927, 6.789, 15.644], [-1.455, 3.734, 14.262], [1.637, 4.873, 14.242], [-4.099, 6.051, 14.223], [-0.996, 7.184, 14.262], [-6.752, 8.347, 14.25], [-3.653, 9.489, 14.225], [1.192, 1.431, 14.238], [-6.298, 11.789, 14.25], [-0.734, 1.842, 12.855], [2.358, 2.998, 12.853], [-3.371, 4.141, 12.858], [-0.294, 5.296, 12.86], [-6.021, 6.456, 12.841], [-2.924, 7.604, 12.842], [-8.68, 8.751, 12.851], [-5.585, 9.905, 12.845], [0.442, 3.455, 9.916], [0.0, 0.0, 9.916], [-2.208, 5.758, 9.916], [-2.649, 2.303, 9.916], [-4.857, 8.062, 9.916], [-5.299, 4.607, 9.916], [-7.506, 10.365, 9.916], [-7.948, 6.91, 9.916], [-1.472, 3.839, 8.515], [1.619, 4.991, 8.515], [-4.121, 6.142, 8.515], [-1.03, 7.294, 8.515], [-6.771, 8.446, 8.515], [-3.68, 9.597, 8.515], [1.178, 1.536, 8.515], [-6.329, 11.901, 8.515], [-0.736, 1.92, 7.111], [2.355, 3.071, 7.111], [-3.385, 4.223, 7.111], [-0.294, 5.374, 7.111], [-6.035, 6.526, 7.111], [-2.944, 7.678, 7.111], [-8.684, 8.83, 7.111], [-5.593, 9.981, 7.111]]}}, {"contact_thickness": "2 layers", "contact_strains": [0.0038, -0.0343], "area_A2": 146.46, "weight": 0.269, "values": {"electron_barrier_eV": 2.154, "hole_barrier_eV": 0.245, "work_function_of_slab_underside_eV": 5.913, "vacuum_level_change_on_adding_sheet_eV": -0.563, "rigid_work_of_separation_J_per_m2": 0.327, "spacing_between_outer_planes_A": 3.069}, "largest_force_eV_per_A": 0.011, "structure_from_learned_potential": {"cell_A": [[3.532, 4.607, 0.0], [-21.195, 13.82, 0.0], [0.0, 0.0, 28.721]], "symbols": ["Ge", "Ge", "S", "S", "Ge", "Ge", "S", "S", "Ge", "Ge", "S", "S", "Ge", "Ge", "S", "S", "Ge", "Ge", "S", "S", "Ge", "Ge", "S", "S", "Ge", "Ge", "S", "S", "Ge", "Ge", "S", "S", "Ge", "Ge", "S", "S", "S", "S", "S", "S", "S", "S", "S", "S", "S", "S", "S", "S", "S", "S", "S", "Ti", "Ti", "Ti", "Ti", "Ti", "Ti", "Ti", "Ti", "Ti", "Ti", "Ti", "Ti", "Ti", "Ti", "Ti", "S", "S", "S", "S", "S", "S", "S", "S", "S", "S", "S", "S", "S", "S", "S", "S", "S", "S", "S", "S", "S", "S", "S", "S", "S", "S", "S", "S", "S", "S", "Ti", "Ti", "Ti", "Ti", "Ti", "Ti", "Ti", "Ti", "Ti", "Ti", "Ti", "Ti", "Ti", "Ti", "Ti", "S", "S", "S", "S", "S", "S", "S", "S", "S", "S", "S", "S", "S", "S", "S"], "positions_A": [[-25.574, 21.034, 19.152], [-23.807, 23.338, 21.707], [-25.589, 21.736, 21.465], [-23.819, 24.024, 19.393], [-22.087, 16.348, 19.037], [-20.314, 18.665, 21.682], [-22.076, 17.053, 21.36], [-20.318, 19.333, 19.379], [-22.069, 20.961, 19.062], [-20.294, 23.276, 21.716], [-22.072, 21.692, 21.378], [-20.314, 23.977, 19.423], [-18.523, 16.369, 19.023], [-16.79, 18.724, 21.688], [-18.53, 17.085, 21.351], [-16.76, 19.366, 19.369], [-14.978, 11.779, 19.122], [-13.215, 14.093, 21.721], [-14.995, 12.5, 21.431], [-13.238, 14.8, 19.418], [-14.988, 16.43, 19.134], [-13.223, 18.741, 21.715], [-14.997, 17.128, 21.456], [-13.21, 19.388, 19.395], [-11.494, 11.743, 19.046], [-9.702, 14.042, 21.708], [-11.48, 12.458, 21.37], [-9.718, 14.728, 19.415], [-7.927, 7.199, 19.066], [-6.177, 9.533, 21.703], [-7.93, 7.903, 21.398], [-6.144, 10.16, 19.381], [-7.941, 11.741, 19.017], [-6.195, 14.085, 21.67], [-7.937, 12.446, 21.342], [-6.185, 14.744, 19.358], [0.589, 3.334, 15.897], [0.112, -0.044, 15.893], [-2.001, 5.493, 15.888], [-2.479, 2.111, 15.894], [-4.595, 7.629, 15.878], [-5.066, 4.259, 15.883], [-7.193, 9.783, 15.905], [-7.658, 6.395, 15.896], [-9.78, 11.938, 15.902], [-10.246, 8.557, 15.903], [-12.367, 14.09, 15.883], [-12.839, 10.716, 15.893], [-14.956, 16.222, 15.875], [-15.431, 12.86, 15.872], [-18.024, 15.002, 15.894], [-1.299, 3.654, 14.458], [1.761, 4.877, 14.452], [-3.895, 5.796, 14.446], [-0.831, 7.034, 14.442], [-6.489, 7.952, 14.458], [-3.419, 9.173, 14.443], [-9.077, 10.098, 14.456], [-9.552, 6.722, 14.464], [-11.663, 12.257, 14.447], [-12.131, 8.871, 14.466], [-14.254, 14.394, 14.432], [-14.728, 11.022, 14.444], [-16.852, 16.552, 14.452], [-17.316, 13.17, 14.442], [1.283, 1.5, 14.451], [-0.614, 1.82, 13.024], [2.446, 3.046, 13.02], [-3.197, 3.969, 13.017], [-0.138, 5.193, 13.021], [-5.799, 6.121, 13.021], [-2.733, 7.346, 13.014], [-8.387, 8.265, 13.031], [-5.33, 9.496, 13.029], [-10.972, 10.414, 13.028], [-7.914, 11.646, 13.031], [-13.56, 12.565, 13.011], [-10.494, 13.794, 13.022], [-16.162, 14.719, 13.015], [-16.626, 11.34, 13.01], [-19.221, 13.488, 13.022], [0.471, 3.378, 9.869], [0.0, 0.0, 9.869], [-2.12, 5.528, 9.869], [-2.59, 2.15, 9.869], [-4.71, 7.678, 9.869], [-5.181, 4.3, 9.869], [-7.3, 9.828, 9.869], [-7.772, 6.449, 9.869], [-9.891, 11.977, 9.869], [-10.362, 8.599, 9.869], [-12.482, 14.127, 9.869], [-12.952, 10.749, 9.869], [-15.072, 16.277, 9.869], [-15.543, 12.899, 9.869], [-18.133, 15.049, 9.869], [-1.413, 3.685, 8.436], [1.648, 4.914, 8.436], [-4.004, 5.835, 8.436], [-0.942, 7.064, 8.436], [-6.594, 7.985, 8.436], [-3.532, 9.213, 8.436], [-9.184, 10.135, 8.436], [-9.656, 6.756, 8.436], [-11.775, 12.285, 8.436], [-12.246, 8.906, 8.436], [-14.365, 14.434, 8.436], [-14.836, 11.056, 8.436], [-16.956, 16.584, 8.436], [-17.427, 13.206, 8.436], [1.178, 1.536, 8.436], [-0.706, 1.843, 7.0], [2.355, 3.071, 7.0], [-3.297, 3.992, 7.0], [-0.236, 5.221, 7.0], [-5.888, 6.142, 7.0], [-2.826, 7.371, 7.0], [-8.478, 8.292, 7.0], [-5.416, 9.52, 7.0], [-11.068, 10.442, 7.0], [-8.007, 11.67, 7.0], [-13.659, 12.592, 7.0], [-10.598, 13.82, 7.0], [-16.249, 14.742, 7.0], [-16.72, 11.363, 7.0], [-19.311, 13.513, 7.0]]}, "structure_after_dft": {"cell_A": [[3.532, 4.607, 0.0], [-21.195, 13.82, 0.0], [0.0, 0.0, 28.721]], "symbols": ["Ge", "Ge", "S", "S", "Ge", "Ge", "S", "S", "Ge", "Ge", "S", "S", "Ge", "Ge", "S", "S", "Ge", "Ge", "S", "S", "Ge", "Ge", "S", "S", "Ge", "Ge", "S", "S", "Ge", "Ge", "S", "S", "Ge", "Ge", "S", "S", "S", "S", "S", "S", "S", "S", "S", "S", "S", "S", "S", "S", "S", "S", "S", "Ti", "Ti", "Ti", "Ti", "Ti", "Ti", "Ti", "Ti", "Ti", "Ti", "Ti", "Ti", "Ti", "Ti", "Ti", "S", "S", "S", "S", "S", "S", "S", "S", "S", "S", "S", "S", "S", "S", "S", "S", "S", "S", "S", "S", "S", "S", "S", "S", "S", "S", "S", "S", "S", "S", "Ti", "Ti", "Ti", "Ti", "Ti", "Ti", "Ti", "Ti", "Ti", "Ti", "Ti", "Ti", "Ti", "Ti", "Ti", "S", "S", "S", "S", "S", "S", "S", "S", "S", "S", "S", "S", "S", "S", "S"], "positions_A": [[-25.573, 21.013, 18.984], [-23.808, 23.325, 21.513], [-25.588, 21.729, 21.292], [-23.823, 24.018, 19.192], [-22.089, 16.361, 18.897], [-20.306, 18.662, 21.499], [-22.077, 17.052, 21.221], [-20.315, 19.331, 19.193], [-22.07, 20.962, 18.908], [-20.299, 23.266, 21.55], [-22.075, 21.682, 21.223], [-20.312, 23.972, 19.249], [-18.525, 16.379, 18.855], [-16.782, 18.722, 21.515], [-18.519, 17.087, 21.182], [-16.759, 19.384, 19.195], [-14.977, 11.76, 18.942], [-13.225, 14.084, 21.531], [-14.997, 12.49, 21.247], [-13.245, 14.799, 19.22], [-14.992, 16.434, 18.964], [-13.214, 18.733, 21.512], [-14.992, 17.132, 21.287], [-13.206, 19.39, 19.187], [-11.497, 11.754, 18.902], [-9.704, 14.035, 21.528], [-11.488, 12.452, 21.226], [-9.714, 14.719, 19.231], [-7.929, 7.209, 18.907], [-6.166, 9.524, 21.524], [-7.923, 7.906, 21.237], [-6.136, 10.168, 19.199], [-7.937, 11.743, 18.864], [-6.188, 14.087, 21.496], [-7.931, 12.45, 21.184], [-6.183, 14.754, 19.181], [0.549, 3.337, 15.856], [0.078, -0.049, 15.858], [-2.034, 5.489, 15.834], [-2.513, 2.119, 15.841], [-4.631, 7.628, 15.832], [-5.098, 4.255, 15.84], [-7.225, 9.78, 15.859], [-7.695, 6.4, 15.845], [-9.813, 11.942, 15.85], [-10.284, 8.553, 15.858], [-12.392, 14.081, 15.839], [-12.874, 10.718, 15.834], [-14.992, 16.226, 15.835], [-15.466, 12.854, 15.833], [-18.058, 15.002, 15.853], [-1.336, 3.654, 14.404], [1.724, 4.874, 14.427], [-3.936, 5.797, 14.404], [-0.869, 7.03, 14.394], [-6.526, 7.949, 14.41], [-3.459, 9.169, 14.411], [-9.115, 10.098, 14.425], [-9.586, 6.714, 14.419], [-11.701, 12.256, 14.393], [-12.166, 8.866, 14.421], [-14.297, 14.393, 14.413], [-14.764, 11.017, 14.398], [-16.888, 16.546, 14.415], [-17.353, 13.166, 14.404], [1.247, 1.497, 14.42], [-0.648, 1.817, 12.996], [2.41, 3.047, 12.996], [-3.233, 3.973, 12.979], [-0.166, 5.198, 12.986], [-5.836, 6.117, 12.987], [-2.768, 7.348, 12.98], [-8.424, 8.269, 12.996], [-5.366, 9.502, 12.992], [-11.003, 10.416, 12.993], [-7.952, 11.646, 12.998], [-13.598, 12.571, 12.978], [-10.53, 13.799, 12.982], [-16.198, 14.72, 12.988], [-16.666, 11.338, 12.984], [-19.259, 13.494, 12.994], [0.471, 3.378, 10.046], [0.0, 0.0, 10.046], [-2.12, 5.528, 10.046], [-2.59, 2.15, 10.046], [-4.71, 7.678, 10.046], [-5.181, 4.3, 10.046], [-7.3, 9.828, 10.046], [-7.772, 6.449, 10.046], [-9.891, 11.977, 10.046], [-10.362, 8.599, 10.046], [-12.482, 14.127, 10.046], [-12.952, 10.749, 10.046], [-15.072, 16.277, 10.046], [-15.543, 12.899, 10.046], [-18.133, 15.049, 10.046], [-1.413, 3.685, 8.62], [1.648, 4.914, 8.62], [-4.004, 5.835, 8.62], [-0.942, 7.064, 8.62], [-6.594, 7.985, 8.62], [-3.532, 9.213, 8.62], [-9.184, 10.135, 8.62], [-9.656, 6.756, 8.62], [-11.775, 12.285, 8.62], [-12.246, 8.906, 8.62], [-14.365, 14.434, 8.62], [-14.836, 11.056, 8.62], [-16.956, 16.584, 8.62], [-17.427, 13.206, 8.62], [1.178, 1.536, 8.62], [-0.706, 1.843, 7.19], [2.355, 3.071, 7.19], [-3.297, 3.992, 7.19], [-0.236, 5.221, 7.19], [-5.888, 6.142, 7.19], [-2.826, 7.371, 7.19], [-8.478, 8.292, 7.19], [-5.416, 9.52, 7.19], [-11.068, 10.442, 7.19], [-8.007, 11.67, 7.19], [-13.659, 12.592, 7.19], [-10.598, 13.82, 7.19], [-16.249, 14.742, 7.19], [-16.72, 11.363, 7.19], [-19.311, 13.513, 7.19]]}}], "notes_on_the_results": {"notes": ["in the slab's own method the sheet's valence edge lies at −0.03 eV from the Fermi level, so with 0.1 eV of smearing holes enter that band and hold the Fermi level there; the hole barrier uses HSE06's edge with its spin–orbit shift, which lies at −0.22 eV from that one"]}, "run_times": ["starting structure from the learned potential PET-MAD, 2 runs (68 to 126 atoms): 39 to 80 s each on 16 vCPUs (AMD EPYC).", "r²SCAN+rVV10 relaxation in our DFT code (68 atoms): 300 s on 16 vCPUs (AMD EPYC).", "r²SCAN+rVV10 single point in our DFT code, 2 runs (68 to 126 atoms): 40 to 175 s each on 60 vCPUs (AMD EPYC, Intel Xeon).", "r²SCAN+rVV10 single points on the whole and its two parts in our DFT code (68 atoms): 171 s on 16 vCPUs (AMD EPYC).", "r²SCAN+rVV10 relaxation in our DFT code (126 atoms): 405 s on 60 vCPUs (AMD EPYC).", "r²SCAN+rVV10 single points on the whole and its two parts in our DFT code (126 atoms): 575 s on 60 vCPUs (Intel Xeon)."]}